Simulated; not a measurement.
{"formula": "ScRuPdAl", "space_group": "P4mm", "property": "relaxed structure and formation energy", "method": {"name": "r²SCAN", "program": "dft", "known_error": "On alloys and other crystals with few anions or none in our tests, it missed measured formation enthalpies by 0.05 eV per atom and volumes by 1.5% on average. Its competing phases and elements may have used any of our builds. Put on one zero, their energies agreed within 0.13 meV per atom in nine of ten, but about one magnetic run in fifty ended in another state."}, "notes": ["A learned potential took the relaxation's first steps, and DFT finished it. No distortion of lower symmetry was looked for, except any that an order of spins or orbitals brings, so the crystal may be unstable against one.", "The hull is built from a list of measured and predicted phases of these elements, in the same method. Most of those were relaxed by a learned potential and then loosely by DFT, which in a few left the potential's cell as it was.", "In our tests the cohesive energies of 22 transition metals missed by 0.4 eV per atom on average, and a compound carries its elements' errors in proportion.", "The states at the Fermi level are averaged over about 0.1 eV.", "The formation energy is relative to hcp Sc (ferromagnetic in r²SCAN, unlike the real metal; the moments lower that metal by about 40 meV per Sc atom), hcp Ru, fcc Pd (ferromagnetic in r²SCAN, unlike the real metal; the moments lower that metal by about 10 meV per Pd atom) and fcc Al."], "structure": {"cell": {"a": 3.155, "c": 6.165}, "sites": [["Sc", "1a", 0, 0, 0], ["Ru", "1b", 0.5, 0.5, 0.2549], ["Pd", "1b", 0.5, 0.5, 0.7191], ["Al", "1a", 0, 0, 0.4714]], "relaxed_in": "r²SCAN", "before_relaxation": {"source": "a calculated one from the Open Quantum Materials Database", "space_group": "P4mm", "cell": {"a": 3.176, "c": 6.19}, "sites": [["Sc", "1a", 0, 0, 0], ["Ru", "1b", 0.5, 0.5, 0.2538], ["Pd", "1b", 0.5, 0.5, 0.7181], ["Al", "1a", 0, 0, 0.4716]]}}, "values": {"formation_energy_eV_per_atom": -0.858, "energy_above_hull_meV_per_atom": 45, "cohesive_energy_eV_per_atom": 5.36, "band_gap_eV": 0.0, "states_at_fermi_level_per_eV_per_atom": 0.27, "unenhanced_sommerfeld_coefficient_mJ_per_K2_per_mol_of_atoms": 0.64, "density_g_per_cm3": 7.56, "volume_Å3_per_atom": 15.34, "magnetic_order": "none", "dimensions_of_bonding": 3, "is_polar": true, "nearest_neighbours_Å": {"Ru–Al": 2.6, "Pd–Al": 2.7, "Sc–Ru": 2.73}, "neighbours": {"Sc": "4 Ru at 2.73 Å, 4 Pd at 2.82 Å, 2 Al at 2.91 and 3.26 Å and 4 Sc at 3.15 Å", "Ru": "4 Al at 2.60 Å, 4 Sc at 2.73 Å, 1 Pd at 2.86 Å and 4 Ru at 3.15 Å", "Pd": "4 Al at 2.70 Å, 4 Sc at 2.82 Å, 1 Ru at 2.86 Å and 4 Pd at 3.15 Å", "Al": "4 Ru at 2.60 Å, 4 Pd at 2.70 Å, 2 Sc at 2.91 and 3.26 Å and 4 Al at 3.15 Å"}, "lowest_mixture_of_other_formulas": [{"formula": "Ru2PdAl3", "space_group": "Cmmm", "share_of_atoms": 0.429, "formation_energy_eV_per_atom": -0.881, "structure_is_by_analogy": true}, {"formula": "Sc2RuPd", "space_group": "P4/mmm", "share_of_atoms": 0.429, "formation_energy_eV_per_atom": -0.845, "structure_is_from": "OQMD"}, {"formula": "ScPd2Al", "space_group": "Fm-3m", "share_of_atoms": 0.143, "formation_energy_eV_per_atom": -0.965, "structure_is_from": "the Materials Project"}], "energy_above_that_mixture_meV_per_atom": 20}, "notes_on_the_results": {"notes": ["The crystal lies 45 meV per atom above another structure of this formula, one from our own calculations in space group P4/nmm. That structure has a formation energy of −0.903 eV per atom and 15.3 Å³ per atom, and is listed with 8 atoms in its primitive cell. On its own mesh of k-points, that structure's gap is zero in r²SCAN.", "No lower state came from starting with parallel spins.", "Its electrons could fill whole bands, but these overlap the next by at least 1.51 eV."]}, "run_times": {"relaxation_and_ground_state": ["The learned potential PET-MAD, first guess at the structure, which DFT may not use (4 atoms): 9 s on 4 vCPUs (AMD EPYC).", "r²SCAN single point, 4 runs (4 atoms): from 8 s (512 k-points, light settings) to 13 s (512 k-points, spin-polarised, light settings) on 4 vCPUs (Intel Xeon), summing to 43 s.", "r²SCAN relaxation (4 atoms, 576 k-points, 5 steps): 23 s on 4 vCPUs (Intel Xeon).", "r²SCAN relaxation (4 atoms, 3,388 k-points, 3 steps): 8 s on 16 vCPUs (Intel Xeon).", "r²SCAN single point with band energies (4 atoms, 810 k-points, bands at 306 k-points): 12 s on 4 vCPUs (Intel Xeon).", "Together these used 7.9 vCPU-minutes."]}}